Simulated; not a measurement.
{"formula": "BaSrAgAu", "space_group": "F-43m", "property": "orbital make-up of the electronic states", "method": {"name": "r²SCAN, with Löwdin's projections of the states", "program": "our DFT code", "known_error": "In our tests on 61 crystals, our DFT code and VASP agreed within 0.05 eV on a centre and 1 point on a share nine times in ten, but another choice of orbitals often changes a share by 10 to 60% of itself, and typically moves a centre by 0.1 eV, or by 0.3 for an early metal's d and 0.7 for a metal's p."}, "notes": ["Our DFT code projects the states on free atoms' orbitals, made orthogonal by Löwdin's method, and our own script averages over energy, so counts and shares are approximate.", "A shell's centre is the mean energy of the middle 80% of its filled states, over all its element's atoms, and its marks are the means around their 10% and 90% points. Its count includes its share of the bonds, so a formally empty shell has one too.", "Energies are from the Fermi level, and states are counted down to −12 eV, or −17 for Ba 5p. A shell may have gaps between its marks, so its centre is a mean and needn't be a level. Weight in a distant band can pull a mark far out, and the centre too.", "Densities of states are of both spins, and are converged to about 5%, except beside narrow peaks and in dips. Those at the Fermi level are averaged over about 0.1 eV, so beside a steep edge they take in its tail.", "The rest of the states lies in shells that aren't named, such as most elements' outer s, or in no orbital, as between the atoms. Most metals' empty p shells aren't projected on, so their neighbours' counts and shares take in part of that weight.", "The empty d shells of Ba and Sr are projected on for the shares, and not for the counts.", "The d shells of Ba and Sr are wide enough to take in part of the neighbours' states, so their weight at the Fermi level can be too high.", "These states are calculated without spin–orbit coupling, which would split Au 5d and Ba 5p."], "values": {"filled_shells": {"Ba 5p": {"electrons_per_atom": 6.0, "centre_eV": -14.06, "lower_mark_eV": -14.1, "upper_mark_eV": -14.0}, "Ag 4d": {"electrons_per_atom": 9.9, "centre_eV": -5.0, "lower_mark_eV": -5.1, "upper_mark_eV": -4.7}, "Au 5d": {"electrons_per_atom": 9.9, "centre_eV": -4.44, "lower_mark_eV": -4.7, "upper_mark_eV": -4.3}}, "states_at_the_fermi_level_per_eV_per_atom": 0.74, "mean_states_per_eV_per_atom_in_ranges_from_the_fermi_level": {"−1.5 to 0 eV": 0.33, "−0.3 to 0 eV": 0.74, "0 to 0.3 eV": 0.68, "0 to 1.5 eV": 0.66}, "shares_at_the_fermi_level_percent": {"Ba 5d": 43, "Sr 4d": 24, "Au 5d": 2, "Ag 4d": 1, "the rest": 30}, "states_at_the_fermi_level_per_eV_per_atom_of_its_element": {"Ba 5d": 1.27, "Sr 4d": 0.72, "Ag 4d": 0.035, "Au 5d": 0.051}}, "structure": {"cell": {"a": 7.89}, "sites": [["Ba", "4a", 0, 0, 0], ["Sr", "4b", 0.5, 0.5, 0.5], ["Ag", "4c", 0.25, 0.25, 0.25], ["Au", "4d", 0.75, 0.75, 0.75]], "relaxed_in": "r²SCAN", "starting_structure": "a calculated one from the Alexandria database"}, "ground_state": {"method": "r²SCAN", "program": "our DFT code", "energy_above_hull_meV_per_atom": 63, "magnetic_order": "none"}, "notes_on_the_results": {"notes": ["Within 1.5 eV of the Fermi level the density of states, per eV and atom and averaged over about 0.1 eV, is highest (0.83) at +0.40 eV. Within 1.5 eV of the Fermi level it is lowest (0.066) at the lower end of that range."]}, "run_times": {"this_property": ["Our DFT code, r²SCAN single point with density of states, 2 runs (4 atoms, 8×8×8 k-mesh, 15×15×15 k-mesh for the density of states): 44 to 56 s each on 4 vCPUs (Intel Xeon).", "Of these, the runs added for the analysis of the shells (methods run: r²SCAN) used 2.9 vCPU-minutes.", "Of these, the runs added for the analysis of the Fermi level (methods run: r²SCAN) used 3.7 vCPU-minutes.", "A calculation may also rest on runs that weren't added for it."]}}